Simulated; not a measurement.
{"formula": "UO2(SeO4)", "space_group": "P2_1/c", "property": "orbital make-up of the electronic states", "method": {"name": "r²SCAN, with Löwdin's projections of the states", "program": "our DFT code", "known_error": "In our tests on 61 crystals, our DFT code and VASP agreed within 0.05 eV on a centre and 1 point on a share nine times in ten, but another choice of orbitals often changes a share by 10 to 60% of itself, and typically moves a centre by 0.1 eV, or by 0.3 for an early metal's d and 0.7 for a metal's p."}, "notes": ["Our DFT code projects the states on free atoms' orbitals, made orthogonal by Löwdin's method, and our own script averages over energy, so counts and shares are approximate.", "A shell's centre is the mean energy of the middle 80% of its filled states, over all its element's atoms, and its marks are the means around their 10% and 90% points. Its count includes its share of the bonds, so a formally empty shell has one too.", "What a shell has below the lowest energy that is counted, as in the 2s bands of N, O and F, is left out, so its count can be short.", "Energies are from the valence-band top, and states are counted down to −12 eV. A shell may have gaps between its marks, so its centre is a mean and needn't be a level. Weight in a distant band can pull a mark far out, and the centre too.", "In reality the 5f states of U are much changed by spin–orbit coupling and by correlation, which are left out, so their figures are only a rough guide.", "The shares of the highest filled and the lowest empty state are means over any states that are degenerate with them. Those within 0.3 eV can differ, since a flatter band nearby can outweigh that state.", "The rest of the states lies in shells that aren't named, such as most elements' outer s, or in no orbital, as between the atoms. Most metals' empty p shells aren't projected on, so their neighbours' counts and shares take in part of that weight.", "The d shell of U is wide enough to take in part of the neighbours' states, so its weight in the filled states can be too high.", "These states are calculated without spin–orbit coupling, which would split Se 4p.", "The remaining notes are on the crystal's structure and ground state.", "Where empty 5f levels set the gap, that in r²SCAN can be far narrower than a hybrid functional's, and we haven't tested it against measurement.", "With spin–orbit coupling a gap in r²SCAN is usually too narrow, so it needn't be nearer the real one than the gap without."], "caution": "The crystal's structure or ground state is in some doubt; see the notes after the results.", "values": {"filled_shells": {"U 6d": {"electrons_per_atom": 1.6, "centre_eV": -3.36, "lower_mark_eV": -6.8, "upper_mark_eV": -1.8}, "U 5f": {"electrons_per_atom": 2.6, "centre_eV": -1.64, "lower_mark_eV": -3.8, "upper_mark_eV": -0.3}, "Se 4p": {"electrons_per_atom": 1.4, "centre_eV": -5.41, "lower_mark_eV": -5.9, "upper_mark_eV": -3.1}, "O 2p": {"electrons_per_atom": 4.6, "centre_eV": -2.16, "lower_mark_eV": -5.6, "upper_mark_eV": -0.4}}, "shares_within_0.3_eV_of_the_valence_band_top_percent": {"O 2p": 82, "U 5f": 13, "the rest": 5}, "shares_within_0.3_eV_of_the_conduction_band_bottom_percent": {"U 5f": 94, "O 2p": 4, "U 6d": 1, "the rest": 2}, "shares_of_the_highest_filled_state_percent": {"O 2p": 76, "U 5f": 18, "the rest": 6}, "shares_of_the_lowest_empty_state_percent": {"U 5f": 92, "O 2p": 3, "the rest": 4}}, "structure": {"cell": {"a": 6.921, "b": 5.604, "c": 13.374, "beta": 104.11}, "sites": [["U", "4e", 0.1641, 0.2098, 0.3508], ["Se", "4e", 0.2972, 0.5505, 0.6121], ["O", "4e", 0.0745, 0.015, 0.7827], ["O", "4e", 0.1554, 0.7147, 0.1148], ["O", "4e", 0.1978, 0.1209, 0.0142], ["O", "4e", 0.2334, 0.5676, 0.91], ["O", "4e", 0.3235, 0.1062, 0.2183], ["O", "4e", 0.4847, 0.1413, 0.8988]], "relaxed_in": "r²SCAN", "starting_structure": "a calculated one from the Materials Project"}, "ground_state": {"method": "r²SCAN", "program": "our DFT code", "energy_above_hull_meV_per_atom": 0, "magnetic_order": "none"}, "notes_on_the_results": {"notes": ["The remaining notes are on the crystal's structure and ground state.", "The ground state's band edges weren't searched for again with spin–orbit coupling, so its gap with that may be too wide."]}, "run_times": {"this_property": ["Our DFT code, r²SCAN single point with density of states (32 atoms, 60 k-points, 450-point k-mesh for the density of states): 1.7 min on 16 vCPUs (AMD EPYC)."]}}